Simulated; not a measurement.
{"formula": "ScV2Ni9", "space_group": "P4/mmm", "property": "electric field gradients and quadrupole couplings", "method": {"name": "r²SCAN", "program": "our DFT code", "known_error": "In our tests on 74 crystals, none a known magnet or with a U, 83 quadrupole couplings lay typically 10% from the measured ones, but small ones can be far off, and in four salts with nearly degenerate d orbitals Fe's Mössbauer splittings were mostly 1.6 to 3 times too large."}, "notes": ["The gradients are for atoms at rest. Vzz is the tensor's principal value of largest size. A coupling is the size of eQVzz/h, for the isotope's tabulated quadrupole moment Q (Stone, IAEA, INDC(NDS)-0833, 2021). A site's number counts its element's sites in the structure's order.", "The gradient at Ni1, Ni2, Ni3 and Ni4 is less sure than the known error says. In our repeats of gradients over 0.3 × 10²¹ V/m² that passed our other checks, our DFT code's and VASP's sizes differed by over a quarter at 17 of 48 sites of Ni and 12 of 44 of Ir, against 4% of all others.", "The gradients are those of the magnetic state, whose order, uneven filling of the orbitals or slight distortion can give a site a gradient or an asymmetry that the structure's symmetry forbids. Where it makes a site's atoms differ, the largest is given. An NQR line leaves out the hyperfine field of that order, which would split it.", "The remaining notes are on the crystal's structure and ground state.", "r²SCAN can give a metal moments that are too large, or that the real one lacks, and can choose the wrong order."], "caution": "Some of these results are doubtful; see the notes after them.", "structure": {"cell": {"a": 3.566, "c": 10.742}, "sites": [["Sc", "1a", 0, 0, 0], ["V", "2g", 0, 0, 0.3351], ["Ni", "1c", 0.5, 0.5, 0], ["Ni", "2e", 0, 0.5, 0.5], ["Ni", "2h", 0.5, 0.5, 0.3394], ["Ni", "4i", 0, 0.5, 0.1795]], "relaxed_in": "r²SCAN", "starting_structure": "a calculated one from the Alexandria database"}, "values": {"sites": {"Sc": {"Vzz_1e21_V_per_m2": -0.17, "asymmetry": 0.0, "isotope": "45Sc", "quadrupole_coupling_size_MHz": 0.887, "highest_NQR_line_MHz": 0.19}, "V": {"Vzz_1e21_V_per_m2": 0.51, "asymmetry": 0.0, "Vzz_axis": "along c", "isotope": "51V", "quadrupole_coupling_size_MHz": 0.638, "highest_NQR_line_MHz": 0.137}, "Ni1": {"Vzz_1e21_V_per_m2": -4.21, "asymmetry": 0.0, "isotope": "61Ni", "quadrupole_coupling_size_MHz": 16.5, "highest_NQR_line_MHz": 8.24}, "Ni2": {"Vzz_1e21_V_per_m2": -3.39, "asymmetry": 0.31, "isotope": "61Ni", "quadrupole_coupling_size_MHz": 13.3, "highest_NQR_line_MHz": 6.74}, "Ni3": {"Vzz_1e21_V_per_m2": -3.26, "asymmetry": 0.0, "isotope": "61Ni", "quadrupole_coupling_size_MHz": 12.8, "highest_NQR_line_MHz": 6.38}, "Ni4": {"Vzz_1e21_V_per_m2": -3.58, "asymmetry": 0.06, "isotope": "61Ni", "quadrupole_coupling_size_MHz": 14.0, "highest_NQR_line_MHz": 7.01}}}, "ground_state": {"method": "r²SCAN", "program": "our DFT code", "energy_above_hull_meV_per_atom": 34, "magnetic_order": "antiferromagnetic", "kind_of_order_is_decided_in_this_method": false}, "notes_on_the_results": {"notes": ["By Löwdin's projections, V's d orbitals hold 3.95 electrons, and dxy + dx²−y² − (dxz + dyz)/2 − dz² is +0.03, with z along the axis of Vzz. These counts move charge from anions to cations, so they compare only between sites with like neighbours, and to about 0.03 electron. A positive imbalance makes Vzz more positive, but uneven p orbitals, which aren't counted, often outweigh it.", "At Sc, Ni1, Ni2, Ni3 and Ni4, a coarser mesh of k-points may change the gradient by up to a quarter, or by 0.04 × 10²¹ V/m² where it is small.", "The remaining notes are on the crystal's structure and ground state.", "The magnetic order is undecided, since the lowest states are too close to rank with confidence."]}, "run_times": {"this_property": ["Our DFT code, r²SCAN single point with electric field gradients, 2 runs (24 atoms, spin-polarised): 48 s (300 k-points) and 91 s (648 k-points) on 16 vCPUs (AMD EPYC).", "Our DFT code, r²SCAN single point (24 atoms, 300 k-points, spin-polarised): 73 s on 16 vCPUs (AMD EPYC).", "Together these used 57 vCPU-minutes."]}}